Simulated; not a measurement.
{"formula": "Re6CoPd", "space_group": "P-6m2", "property": "magnetic ground state among collinear orders", "method": {"name": "r²SCAN", "program": "dft", "known_error": "On metals of V to Ni other than oxides and halides in our tests, it told rightly whether a magnet has a net moment or is an antiferromagnet in 82 of 96, made strong magnets' net moments 14% too large on average, and gave moments to 13 of 22 that have no magnetic order. Its competing phases and elements may have used any of our builds. Put on one zero, their energies agreed within 0.13 meV per atom in nine of ten, but about one magnetic run in fifty ended in another state."}, "notes": ["The moments are spins alone, and a site's is that within a sphere whose radius is about 0.4 of its atom's shortest bond.", "Moments that are too large can reverse the polarisation's sign, as they do in iron.", "r²SCAN puts the magnetic metals Cr, Fe and Co too low in energy beside many of their compounds, so one that has been made can seem unstable, most of all where that element is among its competing phases.", "In our tests r²SCAN made most magnetic metals' net moments too large, a few by over half. A weak moment can be several times too large, and even a large one may not be real."], "caution": "Some of these results are doubtful; see the notes after them.", "structure": {"cell": {"a": 5.45, "c": 4.367}, "sites": [["Re", "3j", 0.505, 0.495, 0], ["Re", "3k", 0.8316, 0.1684, 0.5], ["Co", "1a", 0, 0, 0], ["Pd", "1d", "1/3", "2/3", 0.5]], "relaxed_in": "r²SCAN", "starting_structure": "a calculated one from the Open Quantum Materials Database"}, "values": {"magnetic_order": "ferromagnetic", "kind_of_order_is_decided_in_this_method": false, "net_moment_μB_per_formula_unit": 0.23, "magnetisation_T": 0.023, "site_moments_μB": {"Co": 0.41}, "spin_polarisation_at_fermi_level_percent": -25, "list_of_orders": [{"order": "parallel spins", "energy_meV_per_magnetic_atom": 0}, {"order": "no moments", "energy_meV_per_magnetic_atom": 2.8}]}, "ground_state": {"method": "r²SCAN", "program": "dft", "energy_above_hull_meV_per_atom": 18}, "notes_on_the_results": {"notes": ["By their coarse meshes of k-points, the list's energies can be several meV off.", "The polarisation is averaged over about 0.1 eV, and is negative since it favours the minority spin.", "The magnetic order is undecided, since the lowest states are too close to rank with confidence. The values are for one of them. DFT often gives a metal weak moments that the real one lacks, so this one's may not be real.", "This is the lowest state found from five collinear starts. The list's distances and energies, per Co, are from rougher runs with fewer k-points, on the structure relaxed from parallel spins. With the full k-points, and relaxed only where that promised a gain, the best other state lies 2.5 meV per Co higher.", "Its bands and formation energy have no values with spin–orbit coupling, since the further runs for that didn't find the crystal's magnetic state again.", "The sizes of their spin moments in μB with the coupling, and in brackets without it, are: Co 0.34 (0.00), net 0.18 (0.00) per formula unit."]}}